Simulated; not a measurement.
{"formula": "TiIr3B4", "space_group": "P6_3/m", "property": "Mössbauer parameters", "of": {"nucleus": "193Ir"}, "method": {"name": "r²SCAN", "program": "dft", "known_error": "These runs use's own PAW data, which differ from the ground state's."}, "notes": ["Spin–orbit coupling is left out, which can move the gradients at and beside Ir. In our tests it moved some heavy elements' by next to nothing, and Bi's in Bi₂Se₃ by over half.", "Where the asymmetry is near 1, the signs and Vzz's axis say little."], "structure": {"cell": {"a": 7.483, "c": 3.462}, "sites": [["Ti", "2c", "1/3", "2/3", 0.25], ["Ir", "6h", 0.3329, 0.0793, 0.25], ["B", "2b", 0, 0, 0], ["B", "6h", 0.4517, 0.403, 0.25]], "relaxed_in": "r²SCAN", "starting_structure": "a guess, made by putting other elements into another crystal's structure, and relaxing or resizing it with learned potentials"}, "values": {"sites": {"Ir": {"isomer_shift_mm_per_s": 0.2, "quadrupole_splitting_mm_per_s": 1.96, "Vzz_1e21_V_per_m2": 11.1, "asymmetry": 0.97, "Vzz_axis": "along c"}}}, "ground_state": {"method": "r²SCAN", "program": "dft", "energy_above_hull_meV_per_atom": 76, "magnetic_order": "none"}, "notes_on_the_results": {"notes": ["The parameters are for atoms at rest. Velocities are for the γ ray of 73 keV. The splitting has the sign of eQVzz, for the ground level's tabulated quadrupole moment Q of +751 mb (Stone, IAEA, INDC(NDS)-0833, 2021).", "By Löwdin's projections in the DFT code, Ir's d orbitals hold 7.81 electrons, and dxy + dx²−y² − (dxz + dyz)/2 − dz² is −0.08, with z along the axis of Vzz. These counts move charge from anions to cations, so they compare only between sites with like neighbours, and to about 0.03 electron. A positive imbalance makes Vzz more positive, but uneven p orbitals, which aren't counted, often outweigh it.", "The isomer shift is against Ir metal, from the density at the nucleus by a straight line that is fitted to the measured shifts of 7 sites. So few sites make the known error itself unsure, and five of them are complex ions, which we calculated in salts of our own choice."]}, "run_times": {"this_property": ["r²SCAN single point with electric field gradients (16 atoms, 1,350 k-points): 95 s on 4 vCPUs (Intel Xeon).", "r²SCAN single point with electric field gradients on a coarser k-mesh as a check (16 atoms, 686 k-points): 32 s on 4 vCPUs (Intel Xeon).", "r²SCAN single point (16 atoms, 686 k-points): 6 s on 16 vCPUs (Intel Xeon).", "Together these used 10 vCPU-minutes."]}}